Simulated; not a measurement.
{"formula": "AgCuAl2Te4", "space_group": "I-4", "property": "point defect", "of": {"defect": "Mg on Cu's site"}, "method": {"name": "r²SCAN+rVV10 supercell at one k-point, searched from several starting structures in PBEsol, corrected for its size, and set against HSE06's band edges", "program": "VASP 6.6.1, with our DFT code for the band edges and the permittivity, and pydefect 0.10.1 for the correction", "known_error": "Twenty donors' levels were 0.15 eV from measured ones on average, but the seven deeper than 0.1 eV were 0.4 off and the worst 1.4; formation energies were 0.5 eV off for Schottky and Frenkel pairs, nearly all in halides, and a like calculation of neutral oxygen vacancies was 0.8 eV off."}, "notes": ["Charges from +1 to −1 were calculated, in a supercell of 48 atoms whose images lie 11.5 Å apart. There, at one mean-value k-point, away from Γ, VASP relaxed ten defect structures with PBEsol, and then, with r²SCAN+rVV10, the best at each charge that the defect held. A relaxation stops, often at its first step in the second functional, once it is predicted to gain under 4 meV more in the first or 8 meV in the second, and that gain is counted. One that runs out of steps may have up to 50 meV left. The size correction (after Kumagai and Oba) uses a static permittivity of 9.7 to 9.9 by axis.", "This Mg has its usual valence at a charge of +1, so at −1 the last electrons may be trapped on the host's atoms beside it, or lie in its own 3s shell. Only the nearest neighbours are listed, so longer bonds may be left out.", "The remaining notes are on the crystal's structure and ground state.", "r²SCAN+rVV10 puts Cu's and Ag's filled d levels too high, so such a compound's gap is typically 0.6 to 1.1 eV too narrow, and can close.", "With spin–orbit coupling a gap in r²SCAN+rVV10 is usually too narrow, so it needn't be nearer the real one than the gap without."], "caution": "Some of these results are doubtful; see the notes after them.", "values": {"host_band_gap_eV": 2.12, "stable_charges": [1, -1], "transition_levels": [{"charges": "+1/-1", "above_valence_band_eV": 1.9, "below_conduction_band_eV": 0.22}], "formation_energy_with_fermi_level_at_valence_band_top_eV": {"+1": -0.37, "-1": 3.43}, "formation_energy_with_fermi_level_in_mid_gap_eV": 0.69, "growth_for_these_energies": {"favours_the_defect": "most", "chemical_potentials_from_elements_at_0_K_eV": {"Mg": -1.65, "Cu": -0.01}, "in_equilibrium_with": ["the phases into which the crystal would decompose, in its place", "solid AgAlTe₂ from the Materials Project", "solid Cu₁₀Al₃ (structure by analogy)", "solid MgTe from the Materials Project", "solid MgAl₂Te₄ (structure by analogy)"]}}, "structure": {"cell": {"a": 6.16, "c": 12.05}, "sites": [["Ag", "2a", 0, 0, 0], ["Cu", "2c", 0, 0.5, 0.25], ["Al", "2b", 0, 0, 0.5], ["Al", "2d", 0, 0.5, 0.75], ["Te", "8g", 0.2372, 0.2445, 0.3692]], "relaxed_in": "r²SCAN+rVV10", "starting_structure": "a calculated one from the Open Quantum Materials Database"}, "ground_state": {"method": "r²SCAN+rVV10", "program": "our DFT code", "energy_above_hull_meV_per_atom": 7, "magnetic_order": "none"}, "notes_on_the_results": {"notes": ["Aligned by the mean electrostatic potential, HSE06's valence-band top lies 0.43 eV below r²SCAN+rVV10's, and its conduction-band bottom 0.10 eV above r²SCAN+rVV10's, whose gap is 1.60 eV with the supercell's settings. These values leave out spin–orbit coupling, which narrows the ground state's gap by 0.14 eV. Unless it is said below, a deep level stays put while those edges move, so its depth changes by that edge's shift.", "The level (+1/−1) takes more than one electron at once (negative U), and there the charge 0 lies 0.20 eV higher by a hydrogen-like estimate.", "At a charge of +1, it has 4 Te at 2.76 Å, where Cu had 4 Te at 2.58 Å. At a charge of −1, it has 4 Te at 2.76 to 2.84 Å and 1 Al at 2.91 Å, where Cu had 4 Te at 2.58 Å, and one Al atom has moved 1.9 Å towards the defect's site.", "These energies put the crystal 7 meV per atom above its competing phases of other formulas, which is within the functional's error, so it is taken as level with them, which narrows the chemical potentials' range or fixes them.", "At a charge of −1 at least one starting structure didn't settle, or rearranged the whole cell, and is left out.", "With the Fermi level less than 0.37 eV above the valence-band top its energy is below zero, so it would form until it had pushed the Fermi level back."]}, "run_times": {"this_property": ["Our DFT code, r²SCAN single point, 2 runs (8 atoms): 10 s (36 k-points) and 19 s (200 k-points) on 4 vCPUs (AMD EPYC).", "Our DFT code, r²SCAN single point with band energies, 3 runs (8 atoms): from 14 s (36 k-points, bands at 18 k-points) to 20 s (36 k-points, bands at 62 k-points) on 4 vCPUs (AMD EPYC), summing to 48 s.", "Our DFT code, HSE06 single point with band energies (8 atoms, 4×4×4 k-mesh, bands at 2 k-points): 80 s on 16 vCPUs (AMD EPYC).", "Our DFT code, r²SCAN DFPT Γ-point phonons, permittivity and Born charges with their ground state (8 atoms, 75 k-points, 6×6×6 k-mesh for the density and further k-points of its own for the field's response): 62 s on 16 vCPUs (AMD EPYC).", "pydefect, finite-size charge corrections, 16 runs: 2 to 3 s each on 4 vCPUs (AMD EPYC), summing to 40 s.", "Its runs, timed or not, include those on the perfect crystal, and any on an element, but not those behind its hull of competing phases."]}}